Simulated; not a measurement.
{"reaction": "[SnI2]2 → 2 SnI2", "what": "Splitting the dimer of tin diiodide, in the gas", "about": "Each species is calculated as one uncharged molecule in vacuum, in its lowest form found, whatever its form in a real solid, liquid or vapour. Molecules are chosen to fill series, and some have never been made.", "series": ["Splitting the dimer of MI2, in the gas", "Splitting the dimer of SnZ2, in the gas"], "method": {"program": "The DFT code, in Gaussian basis sets, with all electrons and scalar relativity (X2C).", "structures": "Shapes, conformers and spins were searched with the learned potential OrbMol-v2. The lowest few of each spin were then relaxed in PBE0-D3(BJ), which also gave the harmonic vibrations. That used x2c-TZVPPall on C and H, and the energies' basis on other atoms.", "energies": "Single points on those structures, each with a search for lower electronic states, in x2c-TZVPPall (quadruple zeta from K on) with added diffuse functions, and with no counterpoise correction. Open shells are unrestricted, and so is a singlet where that lowers it. Each species has the spin that is lowest in ωB97M-V, which is the main method. ωB97M(2) is a double hybrid.", "CCSD(T)": "On restricted Hartree–Fock orbitals, in x2c-TZVPPall, plus MP2's change on going to x2c-QZVPPall with added diffuse functions. Hf to Hg instead have cc-pwCVTZ-PP and cc-pwCVQZ-PP, with core potentials. The valence is correlated, with any shells just under it, and the rest is frozen. It isn't extrapolated to a complete basis.", "thermal_terms": "An ideal gas at 1 bar, of rigid rotors with PBE0-D3(BJ)'s unscaled harmonic vibrations. The entropy of modes under about 100 cm⁻¹ is damped by Grimme's formula. Only one conformer counts, so entropies and free energies of floppy molecules are rough. All the methods share these terms, and the spin–orbit shift.", "charges_and_bond_orders": "Intrinsic charges and spin populations come from the DFT code's own form of intrinsic atomic orbitals, and bond orders are Wiberg–Mayer indices in similar orbitals.", "spin_orbit_coupling": "Its shift is that of self-consistent two-component PBE0, in a triple-zeta basis with spin–orbit core potentials on heavy atoms. A light degenerate radical has its first-order lowering instead, and a free F, Cl or Br atom has its hydride's shift plus that lowering (an atom's from the DFT code's built-in PBE atom)."}, "check_against_measurements": "On 20 measured enthalpies of splitting dimers (halides of Li, Na, K, Al, Ga, In, Sn and Fe, and Al2Me6), ωB97M-V is off by a mean of 5 kJ/mol (3.1%), and passes the marks that were set beforehand. Its changes between like molecules are 14% off, and 28 of the 28 clear ones have the right sign. The other methods' mean errors are PBE0-D3(BJ) 3.7%, r²SCAN-D4 3.7%, ωB97M(2) 2.9%, CCSD(T) 1.5% on 12. CCSD(T)'s leaves out 2 cases with a free Cu atom or opposed spins, withheld by a rule made after this check showed that such values can be far off.", "check_of_the_search": "Of 139 random reactions that were searched again, with 2.5 times the effort and other random starts, 0 of 263 species and 2 of 32 saddles came out over 4 kJ/mol lower. The largest fall in a barrier was 41 kJ/mol (13%). The reaction enthalpies moved by a mean of 0.1 kJ/mol (0.04%). That leaves out 1 whose repeat hadn't ended.", "products_less_reactants": {"enthalpy_at_298_K_kJ_per_mol": {"ωB97M-V": 106.9, "PBE0-D3(BJ)": 114.0, "r²SCAN-D4": 102.1, "ωB97M(2)": 107.5, "CCSD(T)": 105.9}, "agreement": "The 5 values agree on its sign. They span 12 kJ/mol, or 11% of ωB97M-V's.", "its_parts_kJ_per_mol": {"ωB97M-V electronic energy": 116.4, "spin–orbit shift": -4.6, "PBE0-D3(BJ) zero-point energy": -1.7, "heating to 298 K": -3.3}, "PBE0-D3(BJ)_entropy_at_298_K_J_per_mol_K": 180, "ωB97M-V_Gibbs_energy_at_1_bar_kJ_per_mol": {"298 K": 53, "500 K": 13, "700 K": -28}, "D3(BJ)_dispersion's_part_of_PBE0's_value_kJ_per_mol": 24.7}, "ceilings_on_the_rate": {"method": "A rough ceiling, as no path was searched: the equilibrium constant, times the rate at which the two products would rejoin if every collision of hard spheres 5 Å across did so, and at most kT/h. A barrier to rejoining, a change of spin or the need to line up makes the real rate lower, perhaps by powers of ten. It's the forward rate alone, in the high-pressure limit, so a small molecule at a reactor's pressure can be far slower, and a surface far faster. The rates aren't checked against measurements, and an error of 10 kJ/mol changes one 8-fold at 300 °C. The methods share their entropies, whose error can be tenfold too, and isn't in the spread.", "200 °C": {"log10_of_the_rate_per_s": {"ωB97M-V": 7.1, "PBE0-D3(BJ)": 6.4, "r²SCAN-D4": 7.7, "ωB97M(2)": 7.1, "CCSD(T)": 7.3}, "spread_across_methods_in_powers_of_ten": 1.3, "in_ωB97M-V": {"set_by": "the products' parting", "ΔH_kJ_per_mol": 104, "log10_of_the_prefactor_of_exp(−ΔH/RT)_per_s": 18.6}}, "300 °C": {"log10_of_the_rate_per_s": {"ωB97M-V": 9.3, "PBE0-D3(BJ)": 8.7, "r²SCAN-D4": 9.7, "ωB97M(2)": 9.2, "CCSD(T)": 9.4}, "spread_across_methods_in_powers_of_ten": 1.1, "in_ωB97M-V": {"set_by": "the products' parting", "ΔH_kJ_per_mol": 102, "log10_of_the_prefactor_of_exp(−ΔH/RT)_per_s": 18.6}}, "400 °C": {"log10_of_the_rate_per_s": {"ωB97M-V": 10.8, "PBE0-D3(BJ)": 10.3, "r²SCAN-D4": 11.2, "ωB97M(2)": 10.8, "CCSD(T)": 10.9}, "spread_across_methods_in_powers_of_ten": 0.9, "in_ωB97M-V": {"set_by": "the products' parting", "ΔH_kJ_per_mol": 101, "log10_of_the_prefactor_of_exp(−ΔH/RT)_per_s": 18.6}}}, "species": [{"species": "[SnI2]2", "name": "tin diiodide dimer", "formula": "I4Sn2", "spin": "singlet", "starts_relaxed": {"by the learned potential": 48, "by DFT, until clearly higher": 5}, "in_PBE0-D3(BJ)": {"bonds_to_the_centre": [{"ligand": "I", "count": 1, "distances_Å": {"Sn–I": 2.755}, "bond_order": 1.0, "relaxed_force_constant_N_per_m": 119, "ligand's_intrinsic_charge_e": -0.28}, {"ligand": "I", "count": 2, "binds": "bridging", "distances_Å": {"Sn–I": [2.948, 2.99]}, "sum_of_those_bonds'_orders": 1.25, "ligand's_intrinsic_charge_e": -0.14}, {"ligand": "I", "count": 1, "distances_Å": {"Sn–I": 2.774}, "bond_order": 0.95, "relaxed_force_constant_N_per_m": 109, "ligand's_intrinsic_charge_e": -0.27}], "angles_degrees": {"I–Sn–I": [86, 96]}, "distance_between_the_centres_Å": 3.861, "bond_order_between_the_centres": 0.04, "centre's_charge_e": {"intrinsic": 0.42, "Bader": 0.96}, "dipole_moment_D": 2.22, "highest_filled_level_eV": -6.98, "orbital_gap_eV": 4.56, "zero_point_energy_kJ_per_mol": 7.0, "entropy_at_298_K_J_per_mol_K": 501, "strongest_harmonic_infrared_bands_[cm⁻¹,km/mol]": [[132, 39], [144, 25], [184, 56]], "atoms_Å": "Sn 0.000 0.000 0.000; I 0.647 0.333 -2.657; I -2.419 -1.686 -0.502; Sn -3.604 0.270 1.359; I -1.813 -0.295 3.401; I -1.881 2.320 0.133"}}, {"species": "SnI2", "name": "tin diiodide", "formula": "I2Sn", "spin": "singlet", "spins_tried": ["singlet", "triplet"], "starts_relaxed": {"by the learned potential": 14, "by DFT, until clearly higher": 6}, "in_PBE0-D3(BJ)": {"bonds_to_the_centre": [{"ligand": "I", "count": 2, "distances_Å": {"Sn–I": 2.729}, "bond_order": 1.11, "relaxed_force_constant_N_per_m": 133, "ligand's_intrinsic_charge_e": -0.23}], "angles_degrees": {"I–Sn–I": [100]}, "centre's_charge_e": {"intrinsic": 0.46, "Bader": 0.91}, "dipole_moment_D": 2.48, "highest_filled_level_eV": -7.24, "orbital_gap_eV": 3.93, "zero_point_energy_kJ_per_mol": 2.7, "entropy_at_298_K_J_per_mol_K": 341, "strongest_harmonic_infrared_bands_[cm⁻¹,km/mol]": [[192, 60]], "atoms_Å": "Sn 0.000 0.000 0.000; I 2.075 -1.748 0.292; I -0.242 0.886 2.570"}}], "notes_on_the_results": {"remarks": ["The dimer is bridged by 2 I."]}, "run_times": ["search over shapes, conformers and spins, with the learned potential OrbMol-v2, 2 runs (3 to 6 atoms): 12 to 73 s each on 4 vCPUs (AMD EPYC).", "PBE0-D3(BJ) relaxations and vibrations, in the DFT code (6 atoms): 1,411 s on 8 vCPUs (AMD EPYC).", "single points in four functionals, with PBE0's charges and bond orders, in the DFT code (6 atoms): 210 s on 8 vCPUs (AMD EPYC).", "PBE0-D3(BJ) relaxations and vibrations, in the DFT code (3 atoms): 520 s on 4 vCPUs (AMD EPYC).", "single points in four functionals, with PBE0's charges and bond orders, in the DFT code (3 atoms): 113 s on 4 vCPUs (AMD EPYC).", "PBE0 single points without and with spin–orbit coupling, in the DFT code (6 atoms): 17 s on 8 vCPUs (AMD EPYC).", "CCSD(T) in a triple-zeta basis, and MP2 in a quadruple-zeta one, in the DFT code (6 atoms): 127 s on 32 vCPUs (AMD EPYC).", "PBE0 single points without and with spin–orbit coupling, in the DFT code (3 atoms): 10 s on 4 vCPUs (AMD EPYC).", "CCSD(T) in a triple-zeta basis, and MP2 in a quadruple-zeta one, in the DFT code (3 atoms): 20 s on 8 vCPUs (AMD EPYC)."]}